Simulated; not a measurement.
{"formula": "AgZn8Ga5", "space_group": "I-4", "property": "relaxed structure and formation energy", "method": {"name": "r²SCAN", "program": "dft", "known_error": "On alloys and other crystals with few anions or none in our tests, it missed measured formation enthalpies by 0.05 eV per atom and volumes by 1.5% on average. Its competing phases and elements may have used any of our builds. Put on one zero, their energies agreed within 0.13 meV per atom in nine of ten, but about one magnetic run in fifty ended in another state."}, "notes": ["The hull is built from a list of measured and predicted phases of these elements, in the same method. Most of those were relaxed by a learned potential and then loosely by DFT, which in a few left the potential's cell as it was.", "In our tests the cohesive energies of 22 transition metals missed by 0.4 eV per atom on average, and a compound carries its elements' errors in proportion.", "The states at the Fermi level are averaged over about 0.1 eV.", "A label such as Zn1 counts that element's sites, in the structure's order.", "The formation energy is relative to fcc Ag, hcp Zn and α-Ga.", "Our list of phases has no other structure of this formula, so none was compared."], "caution": "Some of these results are doubtful; see the notes after them.", "values": {"formation_energy_eV_per_atom": 0.078, "energy_above_hull_meV_per_atom": 92, "cohesive_energy_eV_per_atom": 1.98, "band_gap_eV": 0.0, "states_at_fermi_level_per_eV_per_atom": 0.27, "unenhanced_sommerfeld_coefficient_mJ_per_K2_per_mol_of_atoms": 0.62, "density_g_per_cm3": 6.87, "volume_Å3_per_atom": 16.91, "magnetic_order": "none", "dimensions_of_bonding": 3, "is_polar": false, "nearest_neighbours_Å": {"Zn–Zn": 2.5, "Zn–Ga": 2.52, "Ga–Ga": 2.67, "Ag–Zn": 2.71}, "neighbours": {"Ag": "8 Zn (4 at 2.71 and 4 at 3.20 Å) and 4 Ga at 2.85 Å", "Zn1": "3 Ga (1 at 2.54, 1 at 2.68 and 1 at 2.86 Å), 5 Zn at 2.58 to 2.84 Å and 1 Ag at 2.71 Å", "Zn2": "3 Zn (1 at 2.50, 1 at 2.59 and 1 at 2.62 Å), 5 Ga at 2.52 to 3.17 Å and 1 Ag at 3.20 Å", "Ga1": "4 Ga at 2.67 Å and 4 Zn at 2.85 Å", "Ga2": "7 Zn at 2.52 to 3.17 Å, 1 Ga at 2.67 Å and 1 Ag at 2.85 Å"}, "lowest_mixture_of_other_formulas": [{"formula": "AgZn5", "space_group": "P-62m", "share_of_atoms": 0.429, "formation_energy_eV_per_atom": -0.032, "structure_is_from": "OQMD"}, {"formula": "Ga", "share_of_atoms": 0.357}, {"formula": "Zn", "share_of_atoms": 0.214}], "energy_above_that_mixture_meV_per_atom": 92}, "structure": {"cell": {"a": 7.335, "c": 8.799}, "sites": [["Ag", "2a", 0, 0, 0], ["Zn", "8g", 0.0512, 0.3136, 0.8421], ["Zn", "8g", 0.0992, 0.1384, 0.3352], ["Ga", "2c", 0, 0.5, 0.25], ["Ga", "8g", 0.2701, 0.2054, 0.589]], "relaxed_in": "r²SCAN", "before_relaxation": {"source": "a calculated one from the Alexandria database", "space_group": "I-4", "cell": {"a": 7.481, "c": 8.682}, "sites": [["Ag", "2a", 0, 0, 0], ["Zn", "8g", 0.0706, 0.3367, 0.875], ["Zn", "8g", 0.0839, 0.1538, 0.2748], ["Ga", "2c", 0, 0.5, 0.25], ["Ga", "8g", 0.1689, 0.2231, 0.5684]]}}, "notes_on_the_results": {"notes": ["DFT reaches this structure both by itself and after a learned potential has taken the relaxation's first steps. No distortion of lower symmetry was looked for, except any that an order of spins or orbitals brings, so the crystal may be unstable against one.", "The crystal's relaxation moved far from the starting structure.", "No lower state came from starting with parallel spins."]}, "run_times": {"relaxation_and_ground_state": ["The learned potential PET-MAD, first guess at the structure, which DFT may not use (14 atoms): 20 s on 4 vCPUs (Intel Xeon).", "r²SCAN single point, 5 runs (14 atoms): from 30 s (128 k-points, light settings) to 42 s (128 k-points, spin-polarised, light settings) on 4 vCPUs (Intel Xeon), summing to 3.0 min.", "r²SCAN single point (14 atoms, 384 k-points): 31 s on 16 vCPUs (Intel Xeon).", "r²SCAN relaxation, 3 runs (14 atoms): from 9 s (192 k-points, 6 steps) to 39 s (384 k-points, 5 steps) on 16 vCPUs, summing to 79 s.", "r²SCAN relaxation (14 atoms, 4×4×4 k-mesh, 8 steps): 67 s on 4 vCPUs (Intel Xeon).", "r²SCAN single point with band energies (14 atoms, 192 k-points, bands at 149 k-points): 20 s on 16 vCPUs (AMD EPYC).", "Together these used 53 vCPU-minutes."]}}